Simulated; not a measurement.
{"conductor": "NiSi (MnP type)", "space_group": "Pnma", "boundary": "(011) twin boundary", "disorientation_deg": 62, "guest": "B as an interstitial", "series": ["The resistance that guests add to the (011) twin boundary of NiSi (MnP type)", "The resistance that B adds to conductors' grain boundaries"], "method": "Landauer transmission at zero bias between two semi-infinite perfect crystals, from plane-wave PAW DFT in our DFT code, in r²SCAN, PBEsol and LAK (the meta-GGA of Lebeda, Aschebrock and Kümmel), all on one structure. The junction's potential comes from a slab of 141 atoms, with about 15 Å or more of each crystal, k-points that span 38 Å or more, a Gaussian smearing of 0.1 eV and no search for lower electronic states. Each crystal's potential comes from a bulk run of its own. The plane waves fade out smoothly around 480 eV in r²SCAN, 360 eV in PBEsol and 570 eV in LAK. The conductance per area, G, is averaged over the electrons' energies at 300 K, with the atoms at rest, and is summed over 1,001 inequivalent k-points in r²SCAN, which the program refined. With G₁ and G₂ the perfect crystals' ballistic conductances, the specific resistance is 1/G − (1/G₁ + 1/G₂)/2, a formula that takes the arriving electrons' directions to be randomised. 1 fΩ m² is 10⁻¹⁵ Ω m². Those sizes and methods are of the cell with 3.01 guests per nm². The clean boundary has the same cutoffs, in its own repeat.", "structure_found_by": "The clean boundary is flat, ordered and at 0 K. 854 trials on interatomic potentials, ranked by the learned potential PET-MAD, proposed its forms, at the crystal's own composition. r²SCAN relaxed the best in a periodic bicrystal, whose boundaries are about 14 Å apart, and this is the lowest that ended soundly, or the simplest that ties with it. It was then set between two perfect crystals at r²SCAN's lattice, which were held at the offset of that bicrystal's grains, and r²SCAN relaxed the 20 Å between them again, in a slab with about 7 Å or more of each. At 1.51 guests per nm², a learned potential proposed the guest's sites, r²SCAN relaxed 8 of them, and the lowest sound one was taken. Each denser cell starts from that site in a smaller repeat, with no new search, so it needn't be the lowest form at its coverage, and whether it would form wasn't calculated. Every cell was relaxed as a bicrystal with guests at one of its two boundaries, whose grains could part and slide, and then between perfect crystals as the clean one was. The guests are an ordered array, and not a random one. The dilute guest had no moment over 0.1 μB, so no cell has spin.", "tests": "On 15 ordered grain boundaries in 11 conductors, 25 Å of each crystal in the slab changed the resistance by at most 0.5%. Relaxing a region about 10 Å thicker around each of those boundaries changed its resistance by at most 2%. As a second code, SIESTA with TBtrans repeated 200 of our smaller ordered boundaries in PBEsol, on the same structures and by the same formula. Of those, 95 had a guest, and 183 were drawn at random. It gave no result on 2 more. Our DFT code's whole resistance differed from SIESTA's by a median 1.3%, and by at most 20%. In seven null tests, in which the guest was the host's own atom in a shaken supercell, the resistance came within 1.5% of the clean boundary's, and our margin for a real change is twice that. Without the refined run, what the guests add in the main method moved by a median 0.2% of the clean boundary's resistance, and by at most 3%, in 51 cells of 19 cases. A null test at copper's coherent twin was then 3.6% off, so without that run the margin is 7% at a boundary that reflects under a tenth.", "lab_check": "We found no usable measurement of what a known amount of an impurity adds to a boundary's resistance. On elemental metals' clean boundaries this method missed its lab check, as in earlier studies, since real polycrystals resisted up to several times as much.", "the_dilute_site": {"about": "In r²SCAN, PBEsol and RPBE, on r²SCAN's structures, scaled to each method's lattice, at a fixed length and at 0 K. A negative energy favours the boundary over the guest's lowest such site in the bulk. In 20 tests, twice the area moved such an energy by about 0.04 eV on average (3 to 6% of the mean size), and by 0.2 eV at most. The lab check above isn't of these energies.", "sort": "an added atom", "distance_from_the_boundary's_plane_A": 1.38, "segregation_energy_eV": {"r²SCAN": -0.5, "PBEsol": -0.37, "RPBE": -0.45}}, "by_coverage": [{"guests_per_nm2": 1.51, "guests'_spacing_along_their_rows_and_between_those_A": [8.3, 8.0], "doubts": ["Some of these results are doubtful; see the notes after them."], "results": {"r²SCAN": {"specific_resistance_fOhm_m2": 1.89, "conductance_per_fOhm_m2": 0.2726, "perfect_crystal's_ballistic_conductance_per_fOhm_m2": 0.563, "percent_of_channels_reflected": 51.6, "program's_estimate_of_the_k_sum's_error_in_the_conductance_percent": 0.7}, "PBEsol": {"specific_resistance_fOhm_m2": 1.84, "conductance_per_fOhm_m2": 0.2779, "perfect_crystal's_ballistic_conductance_per_fOhm_m2": 0.57, "percent_of_channels_reflected": 51.2, "program's_estimate_of_the_k_sum's_error_in_the_conductance_percent": 0.7}, "LAK": {"specific_resistance_fOhm_m2": 1.93, "conductance_per_fOhm_m2": 0.2691, "perfect_crystal's_ballistic_conductance_per_fOhm_m2": 0.559, "percent_of_channels_reflected": 51.8, "program's_estimate_of_the_k_sum's_error_in_the_conductance_percent": 0.7}}, "clean_boundary's_specific_resistance_fOhm_m2": {"r²SCAN": 1.84, "PBEsol": 1.78, "LAK": 1.89}, "added_resistance_fOhm_m2": {"r²SCAN": 0.05, "PBEsol": 0.06, "LAK": 0.04}, "added_as_percent_of_the_clean": {"r²SCAN": 3, "PBEsol": 4, "LAK": 2}, "agreement": "The change is within our margin of 3% in some of the methods.", "in_r²SCAN": {"guest's_neighbours_within_1.25_times_its_shortest_bonds_A": {"Ni": [1.92, 2.02, 2.1], "Si": [1.99, 2.06, 2.21]}, "widening_over_the_clean_boundary_A": 0.17, "grains'_slide_from_the_start_A": 0.07, "largest_change_in_a_distance_under_3.5_A_from_the_start_A": 0.09, "guest's_Bader_charge_e": -1.06}, "notes_on_the_results": {"doubts": ["In r²SCAN and PBEsol and LAK this cell or the clean one lacks the second, refined self-consistent run, so their difference is less sure."]}}, {"guests_per_nm2": 3.01, "guests'_spacing_along_their_rows_and_between_those_A": [5.1, 6.5], "doubts": ["Some of these results are doubtful; see the notes after them."], "results": {"r²SCAN": {"specific_resistance_fOhm_m2": 2.38, "conductance_per_fOhm_m2": 0.2407, "perfect_crystal's_ballistic_conductance_per_fOhm_m2": 0.563, "percent_of_channels_reflected": 57.3, "program's_estimate_of_the_k_sum's_error_in_the_conductance_percent": 0.7}, "PBEsol": {"specific_resistance_fOhm_m2": 2.34, "conductance_per_fOhm_m2": 0.2441, "perfect_crystal's_ballistic_conductance_per_fOhm_m2": 0.57, "percent_of_channels_reflected": 57.2, "program's_estimate_of_the_k_sum's_error_in_the_conductance_percent": 0.7}, "LAK": {"specific_resistance_fOhm_m2": 2.43, "conductance_per_fOhm_m2": 0.2374, "perfect_crystal's_ballistic_conductance_per_fOhm_m2": 0.56, "percent_of_channels_reflected": 57.6, "program's_estimate_of_the_k_sum's_error_in_the_conductance_percent": 0.7}}, "clean_boundary's_specific_resistance_fOhm_m2": {"r²SCAN": 1.84, "PBEsol": 1.78, "LAK": 1.89}, "added_resistance_fOhm_m2": {"r²SCAN": 0.54, "PBEsol": 0.56, "LAK": 0.54}, "added_as_percent_of_the_clean": {"r²SCAN": 29, "PBEsol": 32, "LAK": 29}, "agreement": "All 3 methods with a value have it raise the resistance, by 29% to 32%.", "in_r²SCAN": {"guest's_neighbours_within_1.25_times_its_shortest_bonds_A": {"Ni": [1.95, 2.06, 2.14], "Si": [1.97, 2.05, 2.24]}, "widening_over_the_clean_boundary_A": 0.33, "grains'_slide_from_the_start_A": 0.3, "largest_change_in_a_distance_under_3.5_A_from_the_start_A": 0.56, "guest's_Bader_charge_e": -1.13}, "notes_on_the_results": {"doubts": ["In r²SCAN and PBEsol and LAK this cell or the clean one lacks the second, refined self-consistent run, so their difference is less sure."]}}], "the_boundary": {"about": "In r²SCAN, for the clean boundary in the periodic bicrystal. A bond joins unlike atoms within 2.94 Å. An atom is disturbed if its neighbours lie, as a root mean square, over a tenth of the shortest bond from their places in either grain.", "lattice_constants_A": [5.111, 3.345, 5.569], "energy_J_m2": 0.279, "excess_volume_A3_per_A2": 0.04, "repeat's_area_A2": 33.2, "the_boundary's_plane_is": "a glide plane", "disturbed_atoms_per_nm2": 12.0, "net_bonds_missing_per_nm2": 0.0, "shortest_distances_A": {"bicrystal": {"Ni–Ni": 2.6, "Ni–Si": 2.22, "Si–Si": 2.59}, "bulk": {"Ni–Ni": 2.64, "Ni–Si": 2.26, "Si–Si": 2.65}}}, "structure_at_3.01_guests_per_nm2": {"guest's_place_among_the_atoms_between_counted_from_0": 32, "repeat_in_the_plane_A": [[5.111, 0.0, 0.0], [0.0, 6.4961, 0.0]], "lower_crystal": {"fills_the_heights_below_A": 4.326, "vectors_A": [[5.111, 0.0, 0.0], [0.0, 6.4961, 0.0], [0.0, 1.7221, 2.8673]], "atoms_A": [["Ni", -1.244, -0.566, 5.585], ["Ni", 1.233, 2.682, 5.585], ["Ni", 3.788, 2.099, 5.935], ["Ni", 1.311, -1.149, 5.935], ["Si", -0.369, 2.325, 3.848], ["Si", 0.358, 0.799, 6.716], ["Si", 2.914, -0.792, 7.671], ["Si", 2.186, 0.734, 4.804]]}, "atoms_between_A": [["Si", 2.911, 3.96, 4.807], ["Si", 2.179, 0.711, 4.807], ["Ni", 3.863, 5.91, 5.589], ["Ni", 1.231, 2.658, 5.591], ["Ni", 3.787, 2.066, 5.922], ["Ni", 1.306, 5.328, 5.931], ["Si", 0.362, 0.774, 6.737], ["Si", 4.735, 4.022, 6.71], ["Si", 2.896, 5.677, 7.669], ["Si", 2.19, 2.425, 7.674], ["Ni", 3.858, 1.101, 8.441], ["Ni", 1.225, 4.382, 8.442], ["Ni", 3.771, 3.802, 8.794], ["Ni", 1.312, 0.553, 8.847], ["Si", 0.296, 2.496, 9.537], ["Si", 4.74, 5.724, 9.617], ["Si", 2.214, 4.074, 10.528], ["Si", 2.969, 0.825, 10.579], ["Ni", 1.249, 5.988, 11.334], ["Ni", 3.861, 2.787, 11.449], ["Ni", 1.315, 2.141, 11.497], ["Ni", 3.803, 5.45, 11.715], ["Si", 0.435, 4.073, 12.432], ["Si", 4.872, 0.876, 12.528], ["Si", 2.669, 2.258, 13.399], ["Si", 2.104, 5.673, 13.483], ["Ni", 3.836, 4.203, 13.969], ["Ni", 3.74, 0.484, 14.429], ["Ni", 1.341, 3.75, 14.559], ["Ni", 1.185, 0.94, 14.757], ["Si", 4.661, 2.365, 15.446], ["Si", 5.101, 5.508, 15.566], ["B", 3.49, 3.991, 15.879], ["Si", 2.694, 0.718, 16.529], ["Si", 1.726, 4.066, 16.758], ["Ni", 0.993, 2.028, 17.411], ["Ni", 3.598, 5.291, 17.471], ["Ni", 3.554, 2.666, 17.558], ["Ni", 1.025, 5.954, 17.726], ["Si", 4.435, 0.744, 18.505], ["Si", 0.096, 3.949, 18.572], ["Si", 1.998, 2.325, 19.437], ["Si", 2.631, 5.612, 19.511], ["Ni", 0.961, 0.426, 20.24], ["Ni", 3.609, 3.658, 20.26], ["Ni", 1.059, 4.215, 20.631], ["Ni", 3.528, 0.98, 20.636], ["Si", 0.093, 2.281, 21.395], ["Si", 4.503, 5.54, 21.403], ["Si", 1.917, 0.627, 22.343], ["Si", 2.665, 3.873, 22.357], ["Ni", 0.977, 5.173, 23.145], ["Ni", 3.605, 1.922, 23.147], ["Ni", 1.051, 2.513, 23.478], ["Ni", 3.53, 5.761, 23.483], ["Si", 4.48, 3.812, 24.265], ["Si", 0.103, 0.565, 24.265]], "upper_crystal": {"fills_the_heights_above_A": 24.746, "vectors_A": [[-5.111, 0.0, 0.0], [0.0, -6.4961, 0.0], [0.0, -1.7221, 2.8673]], "atoms_A": [["Ni", 6.083, 0.425, 20.27], ["Ni", 3.606, -2.823, 20.27], ["Ni", 1.051, -2.239, 20.62], ["Ni", 3.528, 1.009, 20.62], ["Si", 5.209, -2.465, 18.533], ["Si", 4.481, -0.939, 21.401], ["Si", 1.925, 0.652, 22.356], ["Si", 2.653, -0.874, 19.489]]}}, "run_times": ["r²SCAN relaxation between two leads, in our DFT code (96 atoms): 15 s on one H200.", "r²SCAN relaxation of a bicrystal and its third vector, in our DFT code, 4 runs (80 to 161 atoms): 22 to 187 s each on 32 vCPUs (AMD EPYC, Intel Xeon).", "r²SCAN relaxation between two leads, in our DFT code, 2 runs (97 to 193 atoms): 167 to 559 s each on 32 vCPUs (AMD EPYC 9755, Intel Xeon).", "r²SCAN transmission in our DFT code, 3 runs (140 to 281 atoms): 1,315 to 7,650 s each on 32 vCPUs (AMD EPYC, AMD EPYC 9755).", "PBEsol transmission in our DFT code, 3 runs (140 to 281 atoms): 1,301 to 9,325 s each on 32 vCPUs (AMD EPYC, AMD EPYC 9755, Intel Xeon).", "LAK transmission in our DFT code, in which at least one calculation stopped for want of memory (281 atoms): 425 s on 32 vCPUs (AMD EPYC).", "LAK transmission in our DFT code, 2 runs (141 to 281 atoms): 3,993 to 4,090 s each on 32 vCPUs (AMD EPYC, Intel Xeon).", "LAK transmission in our DFT code (140 atoms): 76 s on one H100."]}